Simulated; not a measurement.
{"formula": "HgPtO2", "space_group": "R-3m", "property": "band gap", "method": {"name": "HSE06, without phonons or spin–orbit coupling, but for the values that name the coupling", "program": "dft", "known_error": "In our tests HSE06 closed several narrow gaps, of up to 0.3 eV, and an optical one of 0.75 eV. A zero can also be false where the real crystal has a lower symmetry."}, "notes": ["The calculation keeps the crystal's symmetry, so it could miss a gap that needs orbitals or charges to order, or atoms to pair."], "structure": {"cell": {"a": 3.148, "c": 22.946}, "sites": [["Hg", "3a", 0, 0, 0], ["Pt", "3b", 0, 0, 0.5], ["O", "6c", 0, 0, 0.1257]], "relaxed_in": "r²SCAN", "starting_structure": "a calculated one from the Materials Project"}, "values": {"band_gap_eV": 0.0, "band_gap_with_spin_orbit_eV": 0.0}, "ground_state": {"method": "r²SCAN", "program": "dft", "energy_above_hull_meV_per_atom": 124, "band_gap_eV": 0.0, "band_gap_with_spin_orbit_eV": 0.0, "magnetic_order": "none"}, "notes_on_the_results": {"notes": ["When HSE06 is made self-consistent with spin–orbit coupling, there is still no gap."]}, "run_times": {"this_property": ["HSE06 single point with band energies (4 atoms, 432 k-points, bands at 4 k-points): 17 s on 16 vCPUs (Intel Xeon).", "HSE06 single point (4 atoms, 432 k-points): 7 s on 16 vCPUs (AMD EPYC).", "r²SCAN+SOC single point with band energies (4 atoms, 512 k-points, with a search for the band edges over many further k-points): 7 s on 16 vCPUs (Intel Xeon).", "HSE06+SOC single point with band energies (4 atoms, 432 k-points, bands at 2 k-points): 3.3 min on 16 vCPUs (Intel Xeon).", "Together these used 62 vCPU-minutes."]}}